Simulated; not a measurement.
{"formula": "Pd8CuAu3", "space_group": "P1", "property": "magnetic ground state among collinear orders", "method": {"name": "r²SCAN", "program": "dft", "known_error": "On metals with no moment on V to Ni or in an f shell in our tests, it told rightly whether a magnet has a net moment or is an antiferromagnet in 4 of 7, gave moments to 7 of 18 that have no magnetic order, and made weak magnets' moments several times too large. Its competing phases and elements may have used any of our builds. Put on one zero, their energies agreed within 0.13 meV per atom in nine of ten, but about one magnetic run in fifty ended in another state."}, "notes": ["The moments are spins alone, and a site's is that within a sphere whose radius is about 0.4 of its atom's shortest bond.", "A label such as Pd1 counts that element's sites, in the structure's order.", "The values with spin–orbit coupling rest on a further run, with no atom moved and the spins started along c. All the others leave it out."], "caution": "Some of these results are doubtful; see the notes after them.", "values": {"magnetic_order": "ferromagnetic", "kind_of_order_is_decided_in_this_method": false, "net_moment_μB_per_formula_unit": 1.42, "magnetisation_T": 0.09, "site_moments_μB": {"Pd1": 0.19, "Pd2": 0.17, "Pd3": 0.2, "Pd4": 0.14, "Pd5": 0.18, "Pd6": 0.17, "Pd7": 0.18, "Pd8": 0.18}, "spin_polarisation_at_fermi_level_percent": -46, "with_spin_orbit": {"sizes_of_spin_moments_μB": {"Pd": 0.13}, "net_spin_moment_μB_per_formula_unit": 1.04}, "without_it_on_the_same_k_points": {"sizes_of_spin_moments_μB": {"Pd": 0.18}, "net_spin_moment_μB_per_formula_unit": 1.49}, "list_of_orders": [{"order": "parallel spins", "energy_meV_per_magnetic_atom": 0}, {"order": "no moments", "energy_meV_per_magnetic_atom": 2.2}]}, "structure": {"cell": {"a": 4.832, "b": 6.256, "c": 6.83, "alpha": 68.2, "beta": 89.98, "gamma": 74.78}, "sites": [["Pd", "1a", 0, 0, 0], ["Pd", "1a", 0.0723, 0.2551, 0.5771], ["Pd", "1a", 0.167, 0.4976, 0.1688], ["Pd", "1a", 0.2451, 0.7521, 0.7504], ["Pd", "1a", 0.3233, 0.0116, 0.3277], ["Pd", "1a", 0.4171, 0.2502, 0.9213], ["Pd", "1a", 0.4935, 0.505, 0.4955], ["Pd", "1a", 0.5782, 0.7478, 0.0859], ["Cu", "1a", 0.7433, 0.2563, 0.2486], ["Au", "1a", 0.6563, 0.0104, 0.6623], ["Au", "1a", 0.8303, 0.4945, 0.842], ["Au", "1a", 0.9099, 0.7608, 0.4103]], "relaxed_in": "r²SCAN", "starting_structure": "a calculated one from the Alexandria database"}, "ground_state": {"method": "r²SCAN", "program": "dft", "energy_above_hull_meV_per_atom": 18}, "notes_on_the_results": {"notes": ["By their coarse meshes of k-points, the list's energies can be several meV off.", "The polarisation is averaged over about 0.1 eV, and is negative since it favours the minority spin.", "The magnetic order is undecided, since the lowest states are too close to rank with confidence. One of them has no moments, and the values are for another. DFT often gives a metal weak moments that the real one lacks, so this one's may not be real.", "This is the lowest state found from ten collinear starts. The list's distances and energies, per Pd, are from rougher runs with fewer k-points, on the structure relaxed from parallel spins. With the two compared states relaxed and with the full k-points, the best other state lies 1.9 meV per Pd higher."]}}